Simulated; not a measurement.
{"formula": "In2SbAs", "space_group": "I-42d", "property": "vacancy", "of": {"defect": "As vacancy", "charge": 0}, "method": {"name": "r²SCAN+rVV10 supercell, relaxed in a fixed cell", "program": "dft", "known_error": "In 25 pure metals the vacancy's energy was 0.3 eV from the measured one on average and up to 1.1 eV off, and five vacancies other than O's in compounds with a gap were 0.2 to 1.1 eV too low; no alloy or metallic compound was checked, and of magnetic compounds only two oxides, whose O vacancies were 0.3 and 0.9 eV too high."}, "notes": ["It is in a supercell of 48 atoms that repeats every 11.8 Å.", "In the compound the chemical potential of As is at most its element's, and wherever it is lower, the vacancy costs less by as much.", "Only the neutral defect was calculated, though in a crystal with a gap a charged one may cost less.", "The values leave out spin–orbit coupling."], "caution": "Some of these results are doubtful; see the notes after them.", "structure": {"cell": {"a": 6.307, "c": 12.569}, "sites": [["In", "8d", 0.2728, 0.25, 0.125], ["Sb", "4a", 0, 0, 0], ["As", "4b", 0, 0, 0.5]], "relaxed_in": "r²SCAN+rVV10", "starting_structure": "a calculated one from the Alexandria database"}, "values": {"formation_energy_with_its_atom_put_in_its_element_eV": 2.67, "the_same_with_no_atom_moved_eV": 2.7, "element_as": "grey As (space group R-3m)", "change_of_net_moment_muB": null}, "ground_state": {"method": "r²SCAN+rVV10", "program": "dft", "energy_above_hull_meV_per_atom": 9, "magnetic_order": "none"}, "notes_on_the_results": {"notes": ["In the unrelaxed cell, electrons or holes crowd the bands, for which our own rough estimate has taken 0.62 eV off. Without such corrections, relaxing gains 0.61 eV.", "Relaxing moves the nearest atoms: 4 In by 0.36 Å inwards on average. The distances that shorten by 0.4 Å or more, to under 3.6 Å, are 2 In–In from 4.26 to 3.20 Å.", "Its cell was run without spin, so no moment was looked for. The crystal's gap in r²SCAN+rVV10 is 0.06 eV, and the vacancy leaves 1.0 empty states in it, about 0.0 eV above the valence band (from −0.2 to 0.3 eV in this cell). Its filled levels lie in the valence band or near it, so any electrons that it frees lie that low, which doesn't rule out a deep donor. Electrons or holes crowd the band of so small a cell, and an estimate of that, 0.03 eV, has been taken off the energy.", "A learned potential (PET-OMat) gave DFT its first guess, and found no other low minimum by pushing the atoms around this vacancy. From the undistorted crystal, DFT reached the same energy.", "The remaining notes are on the crystal's structure and ground state.", "In r²SCAN+rVV10, a gap as narrow as this crystal's is often half the real one, or less."]}, "run_times": {"this_property": ["The learned potential PET-OMat, relaxations of a supercell with a vacancy (47 atoms, 1 defect position): 32 s on 16 vCPUs (Intel Xeon).", "r²SCAN+rVV10 relaxation in a fixed cell, 3 runs (12 k-points): from 71 s (48 atoms, 5 steps) to 2.4 min (47 atoms, 7 steps) on 16 vCPUs (Intel Xeon), summing to 5.8 min.", "r²SCAN+rVV10 single point, 3 runs: from 33 s (47 atoms, 12 k-points) to 5.1 min (47 atoms, 112 k-points) on 16 vCPUs (Intel Xeon), summing to 6.4 min.", "r²SCAN+rVV10 single point (8 atoms, 72 k-points): 21 s on 4 vCPUs (Intel Xeon).", "Together these used 3.4 vCPU-hours.", "Its runs, timed or not, include those on the perfect crystal, but not any shared ones behind its element's energy."]}}